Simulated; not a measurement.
{"formula": "LiAlGe", "space_group": "F-43m", "property": "point defect", "of": {"defect": "interstitial Ge"}, "method": {"name": "DD-RSH-CAM supercell at one k-point, with the atoms held where r²SCAN left them after a search in PBEsol, and corrected for its size", "program": "VASP 6.6.1, with our DFT code for the band gap and the permittivities, and pydefect 0.10.1 for the correction"}, "notes": ["Only its likeliest places were calculated, so a lower one may have been missed. Only the nearest neighbours are listed, so longer bonds may be left out.", "A shallow level's depth isn't the hybrid's own, since the model takes its mass and permittivity from the study in r²SCAN."], "caution": "Some of these results are doubtful; see the notes after them.", "structure": {"cell": {"a": 5.968}, "sites": [["Li", "4a", 0, 0, 0], ["Al", "4b", 0.5, 0.5, 0.5], ["Ge", "4c", 0.25, 0.25, 0.25]], "relaxed_in": "r²SCAN", "starting_structure": "a measured one from the Crystallography Open Database"}, "values": {"host_band_gap_eV": 0.36, "stable_charges": [2, 1, 0], "further_charges_may_be_stable": true, "transition_levels": [{"charges": "+2/+1", "above_valence_band_eV": 0.31, "below_conduction_band_eV": 0.05, "kind": "shallow donor"}, {"charges": "+1/0", "above_valence_band_eV": 0.34, "below_conduction_band_eV": 0.01, "kind": "shallow donor"}]}, "ground_state": {"method": "r²SCAN", "program": "our DFT code", "energy_above_hull_meV_per_atom": 0, "magnetic_order": "none"}, "notes_on_the_results": {"notes": ["Charges from +4 to 0 were calculated, in a supercell of 48 atoms whose images lie 10.3 Å apart. There, at one mean-value k-point, away from Γ, VASP relaxed 17 defect structures with PBEsol, and then, with r²SCAN, the best at each charge that the defect held. A relaxation stops, often at its first step in the second functional, once it is predicted to gain under 4 meV more in the first or 8 meV in the second, and that gain is counted. One that runs out of steps may have up to 50 meV left. The size correction (after Kumagai and Oba) uses a static permittivity of 16.9.", "VASP then ran DD-RSH-CAM on three of the defect's structures and on the perfect cell, with the atoms held. Those are the states that were stable in r²SCAN or might become so, and the hybrid hasn't tested any other charge. The valence-band top is the perfect cell's highest level, moved by r²SCAN's step from its k-point to the true top, and the gap of 0.4 eV is DD-RSH-CAM's by our DFT code. DD-RSH-CAM's share of exact exchange falls from 100% at short range to 7% at long range, which is the inverse of the crystal's electronic permittivity, and is half way between at 0.4 Å.", "As the Fermi level rises through the gap, the defect's charge goes from +2 to +1, then 0. (+2/+1) is shallow: no deeper state of its electron was found, and a hydrogen-like model with a calculated band mass of 0.26 free-electron masses binds it by roughly 0.05 eV. (+1/0) is shallow: no deeper state of its electron was found, and a hydrogen-like model with a calculated band mass of 0.26 free-electron masses binds it by roughly 0.013 eV. No negative state was found to be stable in the gap.", "Counting from the valence-band top, the study from r²SCAN's energies, in HSE06's gap of 0.4 eV, has (+2/+1) shallow, about 0.05 eV from the conduction-band bottom by a hydrogen-like model; (+1/0) shallow, about 0.013 eV from the conduction-band bottom by a hydrogen-like model.", "At a charge of +2, it has 4 Li at 2.68 Å, 4 Al at 2.70 Å and 6 Ge at 2.99 Å.", "No run was made at a negative charge, since the search stops where PBEsol shows no level of the defect's own for more electrons, so such a state isn't ruled out.", "The remaining notes are on the crystal's structure and ground state.", "Learned potentials relaxed some other structures of this formula and put them higher, and DFT didn't calculate them, so one may still be lower.", "In r²SCAN, a gap as narrow as this crystal's is often half the real one, or less."], "on_the_method": {"known_error": "This sort of defect wasn't checked systematically, but donors' levels deeper than 0.1 eV were 0.4 eV from measured ones on average, and anion vacancies' 0.2 eV."}}, "run_times": {"this_property": ["Our DFT code, r²SCAN DFPT permittivity and Born charges with their ground state (3 atoms, 7×7×7 k-mesh, 10×10×10 k-mesh for the density and further k-points of its own for the field's response): 22 s on 4 vCPUs (AMD EPYC).", "Our DFT code, RPA@r²SCAN dielectric matrix at one q-point with its ground state (3 atoms, 2×2×2 k-mesh, 477 empty bands, 150 eV screening cutoff): 3 s on 4 vCPUs (Intel Xeon).", "Our DFT code, DD-RSH-CAM single point (3 atoms, 7×7×7 k-mesh): 10 s on 16 vCPUs (AMD EPYC).", "Our DFT code, DD-RSH-CAM's screened stand-in single point with band energies (3 atoms, 7×7×7 k-mesh, bands at 2 k-points): 17 s on 16 vCPUs (AMD EPYC).", "Our DFT code, r²SCAN single point (3 atoms, 6×6×6 k-mesh): 4 s on 4 vCPUs (AMD EPYC).", "Our DFT code, HSE06 single point with band energies (3 atoms, 7×7×7 k-mesh, bands at 2 k-points): 19 s on 16 vCPUs (AMD EPYC).", "Our DFT code, r²SCAN single point with band energies (3 atoms, 7×7×7 k-mesh, bands at 4 k-points): 5 s on 4 vCPUs (AMD EPYC).", "Our DFT code, r²SCAN DFPT Γ-point phonons, permittivity and Born charges with their ground state (3 atoms, 7×7×7 k-mesh, 10×10×10 k-mesh for the density and further k-points of its own for the field's response): 20 s on 4 vCPUs (AMD EPYC).", "pydefect, finite-size charge corrections, 18 runs: 2 to 3 s each on 4 vCPUs, summing to 39 s.", "Its runs, timed or not, include those on the perfect crystal, and the semilocal search for the defect's structures."]}}